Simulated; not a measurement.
{"formula": "LuMoO4Cl", "space_group": "P-1", "property": "Seebeck coefficient against doping and temperature", "of": {"carriers": "holes"}, "method": {"name": "Boltzmann equation at a constant relaxation time, on r²SCAN's bands with spin–orbit coupling", "program": "The DFT code and BoltzTraP2 26.3.1", "known_error": "In our only tests with gaps over 1 eV in r²SCAN, on three oxides and TiCoSb, whose gaps reach 2.2 eV, it fell short of all 14 measured coefficients, typically by a third."}, "notes": ["BoltzTraP2 interpolated the bands from 360 k-points that symmetry leaves distinct, and misses further points near the edges by about 2 meV.", "Each mass is that of one parabolic band with as many holes and the same conductivity or Seebeck coefficient.", "While one sign of carrier conducts, the coefficient depends on how the relaxation time changes with energy, and not on its length. The second set of values has scattering in proportion to the density of states, which in doped crystals missed measurements by more, nearly always falling short, and sometimes had the wrong sign.", "The highest power factor is sought among the dopings of 10¹⁷ to 10²¹ per cm³ that give the coefficient the carriers' own sign, and leave the Fermi level within 0.5 eV of the gap.", "Doping only moves the Fermi level in the static crystal's bands, which is crude at 10²¹ per cm³. Phonon drag and polarons are left out, and whether the crystal can be so doped or so heated isn't calculated.", "The remaining notes are on the crystal's structure and ground state.", "In a wide-gap oxide of Ti, V, Nb, Ta, Mo or W, the gap in r²SCAN is typically 0 to 15% below the measured edge of absorption, by our tests."], "caution": "Some of these results are doubtful; see the notes after them.", "values": {"net_doping_per_cm3": [1e+18, 1e+19, 1e+20, 1e+21], "seebeck_coefficient_microvolt_per_K": {"300 K": [715, 516, 318, 115], "600 K": [751, 553, 354, 148], "900 K": [774, 575, 376, 174]}, "seebeck_coefficient_with_scattering_by_density_of_states_microvolt_per_K": {"300 K": [706, 509, 317, 139], "600 K": [757, 559, 360, 151], "900 K": [767, 569, 370, 162]}, "seebeck_coefficient_by_axis_microvolt_per_K": {"best conducting": {"300 K": [717, 519, 320, 116], "600 K": [749, 551, 352, 144], "900 K": [766, 568, 369, 164]}, "second": {"300 K": [643, 445, 248, 77], "600 K": [830, 633, 440, 293], "900 K": [919, 721, 524, 329]}, "third": {"300 K": [660, 462, 266, 89], "600 K": [798, 600, 405, 241], "900 K": [888, 690, 493, 307]}}, "conductivity_over_relaxation_time_1e18_per_ohm_m_s": {"300 K": [0.014, 0.14, 1.4, 14], "600 K": [0.013, 0.13, 1.3, 12], "900 K": [0.011, 0.11, 1.1, 10]}, "conductivity_over_relaxation_time_by_axis_1e18_per_ohm_m_s": {"best conducting": {"300 K": [0.042, 0.42, 4.2, 41], "600 K": [0.038, 0.38, 3.8, 35], "900 K": [0.031, 0.31, 3.1, 29]}, "second": {"300 K": [0.00094, 0.0094, 0.087, 0.47], "600 K": [0.00075, 0.0075, 0.074, 0.77], "900 K": [0.0011, 0.011, 0.12, 1.3]}, "third": {"300 K": [0.00048, 0.0048, 0.045, 0.29], "600 K": [0.00039, 0.0039, 0.038, 0.37], "900 K": [0.00049, 0.0049, 0.05, 0.53]}}, "fermi_level_below_the_valence_band_top_eV": {"300 K": [-0.15, -0.09, -0.03, 0.05], "600 K": [-0.35, -0.23, -0.11, 0.03], "900 K": [-0.56, -0.39, -0.21, 0.0]}, "conductivity_mass_in_electron_masses": {"300 K": [2.0, 2.0, 2.0, 2.0], "600 K": [2.2, 2.2, 2.2, 2.3], "900 K": [2.6, 2.6, 2.6, 2.8]}, "seebeck_mass_in_electron_masses": {"300 K": [5.6, 5.6, 5.5, 4.3], "600 K": [3.7, 3.7, 3.6, 3.0], "900 K": [2.9, 2.9, 2.9, 2.5]}, "highest_power_factor_over_relaxation_time_1e10_W_per_m_K2_s": {"300 K": 22, "600 K": 29, "900 K": 31}, "doping_at_that_power_factor_per_cm3": {"300 K": 5e+20, "600 K": 6e+20, "900 K": 8e+20}, "seebeck_coefficient_at_that_power_factor_microvolt_per_K": {"300 K": 181, "600 K": 191, "900 K": 194}, "gap_of_these_bands_eV": 3.22}, "structure": {"cell": {"a": 5.879, "b": 6.468, "c": 6.848, "alpha": 73.78, "beta": 77.56, "gamma": 70.9}, "sites": [["Lu", "2i", 0.2414, 0.2, 0.3693], ["Mo", "2i", 0.3799, 0.3554, 0.7667], ["O", "2i", 0.0941, 0.5207, 0.6954], ["O", "2i", 0.3537, 0.2483, 0.0318], ["O", "2i", 0.4206, 0.4774, 0.3011], ["O", "2i", 0.4789, 0.1325, 0.6281], ["Cl", "2i", 0.007, 0.0282, 0.7297]], "relaxed_in": "r²SCAN", "starting_structure": "a calculated one from the Materials Project"}, "ground_state": {"method": "r²SCAN", "program": "dft", "energy_above_hull_meV_per_atom": 0, "magnetic_order": "none"}, "notes_on_the_results": {"notes": ["The bands have a gap of 3.22 eV, against a gap of 3.23 eV without spin–orbit coupling.", "Within 0.3 eV of their top, the valence bands have maxima at the zone-boundary point k = (0, 0.5, 0) (one valley), at the zone-boundary point k = (0, 0.5, 0.5) (one valley, 0.20 eV lower) and at Γ (one valley, 0.22 eV lower). Here k is in the reciprocal axes of the conventional cell. Valleys with a barrier of under 15 meV between them count as one.", "The values without an axis are for grains of all orientations side by side. In so low a symmetry the axes are the conductivity's principal ones, which are found anew at each doping and temperature. It can conduct under 5% as well along the second and along the third as it does at best, so the coefficient there is of little use."]}, "run_times": {"this_property": ["r²SCAN+SOC single point with band energies, 3 runs (14 atoms, 48 k-points): from 48 s (bands at 98 k-points) to 82 s (bands at 151 k-points) on 16 vCPUs (Intel Xeon), summing to 3.4 min.", "BoltzTraP2, band interpolation and Boltzmann transport (14 atoms, 12 bands, 360 irreducible k-points): 3 s on 4 vCPUs (AMD EPYC).", "BoltzTraP2, band interpolation and search for valleys (14 atoms, 12 bands, 360 irreducible k-points): 1 s on 4 vCPUs (AMD EPYC).", "Together these used 55 vCPU-minutes."]}}